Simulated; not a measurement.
{"series": "Core levels after adsorption of compounds of Ta on amorphous SiO₂ with 4.1 OH per nm²", "what_changes": "the ligands", "about": "These values are gathered from the members' own records, and the series may have further members that aren't given here. A pair of members is compared in the methods that have both. The methods disagree on it if two put it in opposite orders, each by more than any stated margin, and it's otherwise too close to tell if one is within that margin. Signs are counted likewise. A percentage is null where the mean size is within the margin. Agreement between methods doesn't show that they're right.", "quantities": [{"quantity": "Ta 4f7/2 binding energy from the clean face's vacuum level, in eV", "methods_and_checks": ["Plane-wave PAW DFT in VASP 6.6.1, as the difference of total energies with and without a core hole, corrected on a surface for the hole's periodic images. Each functional takes the same structure, which r²SCAN+rVV10 in our DFT code relaxed, mostly from a learned potential's proposal. Each element's binding energies are tied to one measured line, so the functionals' agreement on their size shows little, and it's their changes between members that test them. The runs have a frozen core, and on our test molecules r²SCAN's 2p shifts of Al, Si, P and S were on average 6 to 7% larger than all-electron PySCF's, by up to 0.6 eV, and some metals' were off by as large a share or more. A small shift whose initial- and final-state parts nearly cancel can be off by a larger one. A member with unlike atoms of an element gives the sort that its note names. Unless the quantity names an element, that atom can be of another element from one member to the next, as the one that binds comes first. Outside metals each face has its own zero, its vacuum level, so a change of binding energy between faces includes that of their potentials, and spectra wouldn't show it as it stands. Members can differ in their site and coverage, and their own records have the known errors."], "members": [{"member": "TaF5", "note": "4f7/2 of Ta in TaF5, bonded to 5 F, and to O of the surface; its sort is unchecked against measurements", "r²SCAN": 34.57, "HSE06": 34.74, "PBEsol": 33.85}, {"member": "TaCl5", "note": "4f7/2 of Ta in TaCl5, bonded to 5 Cl, and to O of the surface; its sort is unchecked against measurements", "r²SCAN": 32.87, "HSE06": 32.91, "PBEsol": 32.21}, {"member": "Ta(NMe2)5", "note": "4f7/2 of Ta in Ta(NMe2)5 (which has no bond to the surface), bonded to 5 N; its sort is unchecked against measurements", "r²SCAN": 29.46, "HSE06": 29.4, "PBEsol": 28.94}], "agreement": {"margin": 0.1, "all methods": {"on_each_member's_sign": {"agree": 3, "disagree": 0}, "on_each_pair's_order": {"agree": 3, "disagree": 0}}, "HSE06 against r²SCAN": {"on_each_member's_sign": {"agree": 3, "disagree": 0}, "on_each_pair's_order": {"agree": 3, "disagree": 0}, "mean_difference": 0.05, "mean_absolute_difference_as_percent_of_the_mean_size": 0.3, "mean_absolute_difference_in_changes_between_members_as_percent_of_their_mean_size": 4.5}, "PBEsol against r²SCAN": {"on_each_member's_sign": {"agree": 3, "disagree": 0}, "on_each_pair's_order": {"agree": 3, "disagree": 0}, "mean_difference": -0.633, "mean_absolute_difference_as_percent_of_the_mean_size": 2.0, "mean_absolute_difference_in_changes_between_members_as_percent_of_their_mean_size": 3.9}}}, {"quantity": "shift of the named atom's line from the free molecule's, in eV", "methods_and_checks": ["Plane-wave PAW DFT in VASP 6.6.1, as the difference of total energies with and without a core hole, corrected on a surface for the hole's periodic images. Each functional takes the same structure, which r²SCAN+rVV10 in our DFT code relaxed, mostly from a learned potential's proposal. Each element's binding energies are tied to one measured line, so the functionals' agreement on their size shows little, and it's their changes between members that test them. The runs have a frozen core, and on our test molecules r²SCAN's 2p shifts of Al, Si, P and S were on average 6 to 7% larger than all-electron PySCF's, by up to 0.6 eV, and some metals' were off by as large a share or more. A small shift whose initial- and final-state parts nearly cancel can be off by a larger one. A member with unlike atoms of an element gives the sort that its note names. Unless the quantity names an element, that atom can be of another element from one member to the next, as the one that binds comes first. Outside metals each face has its own zero, its vacuum level, so a change of binding energy between faces includes that of their potentials, and spectra wouldn't show it as it stands. Members can differ in their site and coverage, and their own records have the known errors."], "members": [{"member": "TaF5", "note": "4f7/2 of Ta in TaF5, bonded to 5 F, and to O of the surface; counted from free TaF5's Ta bonded to 5 F; its sort is unchecked against measurements", "r²SCAN": -1.41, "HSE06": -1.4, "PBEsol": -1.48}, {"member": "TaCl5", "note": "4f7/2 of Ta in TaCl5, bonded to 5 Cl, and to O of the surface; counted from free TaCl5's Ta bonded to 5 Cl; its sort is unchecked against measurements", "r²SCAN": -0.98, "HSE06": -0.93, "PBEsol": -1.04}, {"member": "Ta(NMe2)5", "note": "4f7/2 of Ta in Ta(NMe2)5 (which has no bond to the surface), bonded to 5 N; counted from free Ta(NMe2)5's Ta bonded to 5 N; its sort is unchecked against measurements", "r²SCAN": 0.08, "HSE06": 0.06, "PBEsol": 0.04}], "agreement": {"margin": 0.1, "all methods": {"on_each_member's_sign": {"agree": 2, "disagree": 0, "too_close_to_tell": 1}, "on_each_pair's_order": {"agree": 3, "disagree": 0}}, "HSE06 against r²SCAN": {"on_each_member's_sign": {"agree": 2, "disagree": 0, "too_close_to_tell": 1}, "on_each_pair's_order": {"agree": 3, "disagree": 0}, "mean_difference": 0.0133, "mean_absolute_difference_as_percent_of_the_mean_size": 3.2, "mean_absolute_difference_in_changes_between_members_as_percent_of_their_mean_size": 4.7}, "PBEsol against r²SCAN": {"on_each_member's_sign": {"agree": 2, "disagree": 0, "too_close_to_tell": 1}, "on_each_pair's_order": {"agree": 3, "disagree": 0}, "mean_difference": -0.0567, "mean_absolute_difference_as_percent_of_the_mean_size": 6.9, "mean_absolute_difference_in_changes_between_members_as_percent_of_their_mean_size": 2.0}}}, {"quantity": "shift from the substrate's own line, of a surface atom that the species has changed, in eV", "methods_and_checks": ["Plane-wave PAW DFT in VASP 6.6.1, as the difference of total energies with and without a core hole, corrected on a surface for the hole's periodic images. Each functional takes the same structure, which r²SCAN+rVV10 in our DFT code relaxed, mostly from a learned potential's proposal. Each element's binding energies are tied to one measured line, so the functionals' agreement on their size shows little, and it's their changes between members that test them. The runs have a frozen core, and on our test molecules r²SCAN's 2p shifts of Al, Si, P and S were on average 6 to 7% larger than all-electron PySCF's, by up to 0.6 eV, and some metals' were off by as large a share or more. A small shift whose initial- and final-state parts nearly cancel can be off by a larger one. A member with unlike atoms of an element gives the sort that its note names. Unless the quantity names an element, that atom can be of another element from one member to the next, as the one that binds comes first. Outside metals each face has its own zero, its vacuum level, so a change of binding energy between faces includes that of their potentials, and spectra wouldn't show it as it stands. Members can differ in their site and coverage, and their own records have the known errors."], "members": [{"member": "TaF5", "note": "1s of surface O bonded to H and Si, and to Ta of the species; its sort is unchecked against measurements", "r²SCAN": 0.98, "HSE06": 1.06, "PBEsol": 0.96}, {"member": "TaCl5", "note": "1s of surface O bonded to H and Si, and to Ta of the species; its sort is unchecked against measurements", "r²SCAN": 0.49, "HSE06": 0.55, "PBEsol": 0.46}], "agreement": {"margin": 0.1, "all methods": {"on_each_member's_sign": {"agree": 2, "disagree": 0}, "on_each_pair's_order": {"agree": 1, "disagree": 0}}, "HSE06 against r²SCAN": {"on_each_member's_sign": {"agree": 2, "disagree": 0}, "on_each_pair's_order": {"agree": 1, "disagree": 0}, "mean_difference": 0.07, "mean_absolute_difference_as_percent_of_the_mean_size": 9.5, "mean_absolute_difference_in_changes_between_members_as_percent_of_their_mean_size": 4.1}, "PBEsol against r²SCAN": {"on_each_member's_sign": {"agree": 2, "disagree": 0}, "on_each_pair's_order": {"agree": 1, "disagree": 0}, "mean_difference": -0.025, "mean_absolute_difference_as_percent_of_the_mean_size": 3.4, "mean_absolute_difference_in_changes_between_members_as_percent_of_their_mean_size": 2.0}}}]}